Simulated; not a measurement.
{"material": "amorphous SiO₂/largely crystalline HfO₂ with an oxide layer of 50% Be and 50% Cs", "family": "dipole layers between amorphous silica and largely crystalline hafnia", "design": {"dopant": "Cs", "codopant": "Be", "share": 50}, "added_cations_1e14_per_cm2": {"Be": 3.63, "Cs": 3.63}, "method": "Learned potentials made this structure. NEP89 quenched the two films, and PET-MAD relaxed them, and then, with every mass set to 25 u, melted the middle of the stack at 5000 K, held it at 3200 K for 4.5 ps, cooled it to 1400 K in 9 ps and then to 100 K, and relaxed it. r²SCAN at 500 eV (PAW, Γ point, dipole correction) then relaxed it for up to 12 steps, towards 0.12 eV/Å. Atoms tagged 0 stayed where the potentials put them, and those tagged 2 moved as one body. The undoped stacks' and crystalline oxides' values were calculated beforehand in the DFT code, with the same PAW files. A threshold shift is the vacuum step of a blank, which is the same stack with a layer of HfO₂, less this stack's.", "check_against_measurements": "This method missed its check: for six elements, differences between mean shifts were 0.32 V off, where 0.25 was allowed and predicting no change gives 0.44. That supports a large change's direction, and not its size. The other quantities are unchecked. No measured shift was compared for Be. No measured shift was compared for Cs.", "limits": "There is no silicon channel, gate metal or fixed charge, and the layer was put at the interface by hand. The potentials have no explicit long-range electrostatics. PET-MAD's energies favour large dipoles more than r²SCAN's do, so it probably exaggerates differences between layers. The slab's free faces can set its gap. The melt's height is fixed by an assumed volume for each oxide, which the added thickness mostly repeats.", "note": "This is one small glass. Its step scatters from glass to glass by 0.6 to 1.2 V, depending on the layer, so only the mean of many is a prediction. A state's shares are as the DFT code divides it among the atoms, and another division would give other shares.", "zero_of_the_shifts": "The blank only adds HfO₂ to HfO₂, which should shift nothing, yet its vacuum step lies 0.26 ± 0.05 V from that of the stack with no layer, for an unknown cause. So the zero of these shifts is unsure by about that much, and those from the blank were mostly more negative than the measured ones.", "threshold_shift_of_all_cells_V": {"mean": -1.373, "standard_error": 0.101, "cells": 124, "mean_from_the_stack_with_no_layer": -1.105}, "r2SCAN": {"vacuum_step_hafnia_less_silica_eV": -0.642, "slab_gap_eV": 4.238, "highest_filled_state_shares": {"Si": 0.0, "O": 0.93, "Hf": 0.04, "Cs": 0.02, "Be": 0.02}, "lowest_empty_state_shares": {"Si": 0.0, "O": 0.39, "Hf": 0.61, "Cs": 0.0, "Be": 0.0}, "threshold_shift_V": -0.884, "largest_force_left_eV_per_angstrom": 0.091, "dopants": {"Be": {"effective_coordination_number": 3.19, "oxygen_bond_angstrom": 1.568, "share_of_its_oxygens_on_Si": 0.45, "share_of_its_oxygens_on_Hf": 0.64}, "Cs": {"effective_coordination_number": 6.15, "oxygen_bond_angstrom": 3.152, "share_of_its_oxygens_on_Si": 0.55, "share_of_its_oxygens_on_Hf": 0.65}}, "Si_O_Si_bridges": 44, "oxygens_on_one_Si": 8, "O_O_bonds": 0}, "structure_from_the_learned_potentials": {"cell_angstrom": [10.5, 10.5, 29.0], "elements": "Si Si O O Si O Si O Si Si O O O O O O Si O O Si O O Si O O O O O Si O O O O Si O O Si Si O O Si O Si Si O O Si Si O O O O O O Si O O O O O O O Si O O Si O Si Si O O Si O O O Hf Hf O Hf Hf O Hf Hf O O O O O O Hf O O O O O O O O O Hf Hf O O O Hf Hf O O O Hf O O O O Hf O Hf O O Hf Hf O Hf Hf Hf Hf O O O O O Hf O Hf O O O O O Hf O O O Hf Cs Cs Be Be O O O O Cs Be O O Cs Be", "tags": "10101111000111100010000110110000000110011110001110101001110001100001000111221222111212212211122122212112111212222121112212112121112222112121112211111111111111", "positions_angstrom": [[0.754, 4.161, 11.723], [3.743, 7.962, 6.108], [9.592, 7.941, 12.628], [6.683, 7.696, 8.004], [9.177, 6.529, 11.874], [1.197, 7.787, 9.47], [6.192, 9.662, 11.918], [2.719, 5.648, 9.179], [7.82, 4.75, 7.162], [2.595, 2.684, 7.438], [5.491, 1.182, 6.275], [0.265, 1.611, 15.076], [4.914, 5.574, 12.463], [6.823, 8.624, 15.972], [5.98, 9.796, 10.302], [7.615, 5.301, 8.68], [2.109, 6.927, 8.418], [10.08, 1.79, 8.274], [6.104, 6.718, 10.395], [6.416, 6.373, 8.888], [4.412, 10.348, 8.237], [3.906, 3.559, 7.757], [4.159, 0.345, 6.701], [7.78, 9.844, 12.217], [5.795, 8.134, 12.454], [9.396, 4.462, 6.998], [4.415, 2.912, 12.657], [4.268, 1.246, 10.524], [6.806, 7.455, 6.392], [1.114, 6.364, 7.286], [6.284, 1.548, 8.771], [2.072, 2.208, 8.874], [2.573, 7.153, 5.256], [4.028, 4.717, 8.878], [5.128, 5.672, 8.225], [0.389, 3.714, 10.18], [10.067, 8.052, 9.512], [6.64, 1.864, 7.206], [7.368, 5.939, 6.136], [2.344, 4.533, 11.97], [0.664, 1.32, 12.328], [10.294, 5.401, 12.212], [9.313, 9.455, 12.008], [9.496, 8.738, 6.464], [3.752, 9.564, 5.808], [1.523, 3.654, 6.765], [3.601, 9.673, 16.775], [0.594, 2.23, 9.48], [4.433, 4.17, 10.331], [0.493, 5.216, 5.069], [7.657, 6.146, 12.379], [6.892, 3.44, 6.929], [0.268, 2.885, 12.621], [9.544, 8.254, 8.025], [1.056, 6.641, 5.694], [9.293, 6.837, 10.278], [9.777, 9.344, 10.448], [0.623, 1.174, 10.703], [3.296, 7.754, 7.673], [2.926, 1.389, 6.547], [8.011, 1.134, 6.808], [10.209, 0.054, 12.777], [4.005, 4.256, 11.901], [10.473, 7.84, 5.511], [5.292, 7.533, 5.776], [9.605, 1.288, 6.78], [10.063, 10.273, 6.399], [5.222, 0.521, 9.486], [0.107, 3.94, 6.06], [7.954, 8.522, 5.922], [10.096, 2.412, 5.672], [6.103, 6.599, 11.989], [3.296, 10.139, 19.915], [9.158, 7.701, 17.769], [1.997, 4.022, 22.114], [8.717, 0.521, 23.496], [9.896, 1.449, 16.854], [4.715, 7.527, 21.921], [3.47, 0.523, 23.506], [6.131, 2.273, 22.396], [2.856, 4.787, 18.966], [2.19, 1.606, 14.994], [1.668, 0.498, 19.285], [9.968, 4.025, 21.91], [0.953, 2.238, 20.272], [9.967, 0.524, 21.914], [4.766, 2.276, 23.872], [3.202, 7.301, 19.341], [4.716, 0.527, 21.918], [0.884, 5.773, 22.396], [0.374, 3.619, 17.898], [8.465, 4.634, 19.0], [8.298, 2.621, 16.968], [9.965, 7.524, 21.911], [1.996, 7.525, 22.116], [2.24, 9.435, 17.682], [10.014, 2.276, 23.87], [7.574, 9.274, 23.92], [7.574, 5.769, 23.925], [7.804, 9.117, 17.621], [6.131, 9.273, 22.398], [3.492, 2.206, 19.088], [5.845, 9.336, 20.334], [2.324, 2.273, 23.931], [10.107, 7.65, 19.566], [8.766, 0.369, 20.123], [5.316, 0.271, 12.667], [2.325, 9.274, 23.93], [8.489, 8.925, 19.834], [3.469, 7.523, 23.508], [7.246, 0.523, 22.104], [4.716, 4.031, 21.92], [1.996, 0.523, 22.118], [10.106, 0.497, 18.689], [0.883, 2.273, 22.4], [7.21, 0.614, 18.767], [7.373, 2.972, 18.679], [5.66, 5.71, 20.284], [10.015, 9.269, 23.87], [8.72, 7.52, 23.497], [10.127, 3.898, 19.767], [7.573, 2.271, 23.919], [4.978, 0.543, 19.555], [5.073, 7.549, 19.779], [0.882, 9.272, 22.399], [2.309, 3.253, 17.708], [7.246, 4.023, 22.106], [4.116, 8.2, 16.395], [1.12, 7.095, 18.252], [2.88, 3.255, 15.824], [7.243, 7.521, 22.112], [3.469, 4.023, 23.507], [10.015, 5.77, 23.867], [8.719, 4.02, 23.495], [0.612, 5.761, 20.235], [8.91, 10.325, 16.425], [4.766, 5.774, 23.882], [5.877, 2.358, 20.267], [2.323, 5.774, 23.927], [4.578, 3.984, 19.763], [0.741, 9.234, 20.198], [8.706, 2.404, 20.145], [4.768, 9.276, 23.877], [6.129, 5.771, 22.403], [6.328, 1.189, 15.194], [7.866, 5.57, 16.175], [2.265, 8.082, 18.403], [5.606, 8.068, 16.67], [4.733, 0.008, 17.601], [6.12, 7.732, 18.114], [2.107, 1.104, 13.003], [1.608, 1.367, 17.323], [2.818, 8.945, 11.767], [2.003, 6.125, 19.207], [5.67, 3.883, 18.142], [3.192, 10.476, 15.422], [0.44, 8.268, 15.485], [4.589, 1.51, 11.991]]}, "structure_after_r2SCAN": {"cell_angstrom": [10.5, 10.5, 29.0], "elements": "Si Si O O Si O Si O Si Si O O O O O O Si O O Si O O Si O O O O O Si O O O O Si O O Si Si O O Si O Si Si O O Si Si O O O O O O Si O O O O O O O Si O O Si O Si Si O O Si O O O Hf Hf O Hf Hf O Hf Hf O O O O O O Hf O O O O O O O O O Hf Hf O O O Hf Hf O O O Hf O O O O Hf O Hf O O Hf Hf O Hf Hf Hf Hf O O O O O Hf O Hf O O O O O Hf O O O Hf Cs Cs Be Be O O O O Cs Be O O Cs Be", "tags": "10101111000111100010000110110000000110011110001110101001110001100001000111221222111212212211122122212112111212222121112212112121112222112121112211111111111111", "positions_angstrom": [[0.79, 4.092, 11.761], [3.743, 7.962, 6.108], [9.629, 7.891, 12.619], [6.683, 7.696, 8.004], [9.22, 6.476, 11.864], [1.214, 7.799, 9.472], [6.191, 9.624, 11.901], [2.713, 5.638, 9.168], [7.82, 4.75, 7.162], [2.595, 2.684, 7.438], [5.491, 1.182, 6.275], [0.36, 1.191, 15.222], [4.938, 5.542, 12.449], [7.015, 8.084, 16.088], [6.011, 9.791, 10.29], [7.615, 5.301, 8.68], [2.109, 6.927, 8.418], [10.08, 1.79, 8.274], [6.119, 6.718, 10.393], [6.416, 6.373, 8.888], [4.412, 10.348, 8.237], [3.906, 3.559, 7.757], [4.159, 0.345, 6.701], [7.779, 9.791, 12.245], [5.82, 8.092, 12.455], [9.396, 4.462, 6.998], [4.414, 2.87, 12.634], [4.282, 1.238, 10.526], [6.806, 7.455, 6.392], [1.114, 6.364, 7.286], [6.284, 1.548, 8.771], [2.072, 2.208, 8.874], [2.573, 7.153, 5.256], [4.028, 4.717, 8.878], [5.128, 5.672, 8.225], [0.377, 3.655, 10.229], [10.084, 8.038, 9.514], [6.64, 1.864, 7.206], [7.368, 5.939, 6.136], [2.369, 4.523, 11.971], [0.753, 1.219, 12.339], [10.316, 5.333, 12.246], [9.318, 9.407, 12.016], [9.496, 8.738, 6.464], [3.752, 9.564, 5.808], [1.523, 3.654, 6.765], [3.699, 9.129, 16.813], [0.602, 2.191, 9.499], [4.443, 4.158, 10.319], [0.493, 5.216, 5.069], [7.69, 6.098, 12.339], [6.892, 3.44, 6.929], [0.402, 2.792, 12.678], [9.544, 8.254, 8.025], [1.056, 6.641, 5.694], [9.356, 6.785, 10.271], [9.729, 9.316, 10.443], [0.685, 1.125, 10.71], [3.296, 7.754, 7.673], [2.926, 1.389, 6.547], [8.011, 1.134, 6.808], [10.214, 0.018, 12.763], [4.027, 4.217, 11.891], [10.473, 7.84, 5.511], [5.292, 7.533, 5.776], [9.605, 1.288, 6.78], [10.063, 10.273, 6.399], [5.224, 0.511, 9.49], [0.107, 3.94, 6.06], [7.954, 8.522, 5.922], [10.096, 2.412, 5.672], [6.137, 6.558, 11.983], [3.471, 9.525, 19.996], [9.275, 7.078, 17.919], [2.166, 3.427, 22.242], [8.886, -0.074, 23.624], [10.059, 0.894, 17.018], [4.884, 6.932, 22.048], [3.639, -0.072, 23.633], [6.3, 1.678, 22.523], [3.009, 4.196, 19.098], [2.268, 1.124, 15.106], [1.827, -0.094, 19.414], [10.137, 3.43, 22.037], [1.127, 1.651, 20.399], [10.136, -0.071, 22.041], [4.935, 1.681, 24.0], [3.355, 6.71, 19.453], [4.885, -0.068, 22.045], [1.053, 5.178, 22.523], [0.509, 2.99, 18.032], [8.627, 4.053, 19.136], [8.425, 2.014, 17.111], [10.134, 6.929, 22.038], [2.165, 6.93, 22.243], [2.381, 8.831, 17.761], [10.183, 1.681, 23.997], [7.743, 8.679, 24.047], [7.743, 5.174, 24.052], [7.969, 8.541, 17.765], [6.3, 8.678, 22.525], [3.664, 1.62, 19.216], [6.006, 8.752, 20.457], [2.493, 1.678, 24.059], [10.264, 7.051, 19.706], [8.909, -0.212, 20.276], [5.291, 0.199, 12.673], [2.494, 8.679, 24.058], [8.668, 8.342, 19.977], [3.638, 6.928, 23.635], [7.415, -0.072, 22.232], [4.885, 3.436, 22.048], [2.165, -0.072, 22.245], [10.267, -0.073, 18.858], [1.052, 1.678, 22.527], [7.351, 0.003, 18.892], [7.527, 2.399, 18.822], [5.811, 5.128, 20.401], [10.184, 8.674, 23.998], [8.889, 6.924, 23.624], [10.284, 3.308, 19.903], [7.742, 1.676, 24.046], [5.139, -0.048, 19.634], [5.217, 6.969, 19.91], [1.052, 8.677, 22.526], [2.459, 2.662, 17.86], [7.415, 3.428, 22.233], [4.292, 7.705, 16.357], [1.269, 6.511, 18.375], [2.987, 2.73, 15.97], [7.412, 6.926, 22.24], [3.638, 3.428, 23.634], [10.184, 5.175, 23.994], [8.888, 3.425, 23.622], [0.786, 5.163, 20.359], [9.134, 9.728, 16.59], [4.935, 5.179, 24.009], [6.04, 1.766, 20.385], [2.492, 5.179, 24.054], [4.737, 3.396, 19.899], [0.926, 8.623, 20.312], [8.859, 1.818, 20.285], [4.937, 8.681, 24.004], [6.298, 5.176, 22.531], [6.6, 0.493, 15.275], [7.827, 4.98, 16.34], [2.406, 7.516, 18.544], [5.754, 7.584, 16.76], [4.82, -0.519, 17.649], [6.214, 7.221, 18.216], [2.164, 0.897, 13.052], [1.765, 0.781, 17.45], [2.845, 8.468, 12.573], [2.163, 5.539, 19.323], [5.834, 3.314, 18.28], [3.203, 9.914, 15.458], [0.5, 7.528, 15.67], [4.565, 1.453, 12.002]]}, "run_times": ["melt and quench of 2 cells with the learned potential PET-MAD, 64 runs (158 atoms): 2,095 to 4,221 s each on 4 vCPUs (AMD EPYC, Intel Xeon).", "r²SCAN relaxation, 125 runs (158 atoms): 93 to 1,151 s each on 16 vCPUs (AMD EPYC, Intel Xeon).", "HSE06 single point, 4 runs (158 atoms): 336 to 896 s each on 16 vCPUs (AMD EPYC, Intel Xeon)."]}